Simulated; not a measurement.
{"formula": "AcPtSnO6", "space_group": "P-31c", "property": "magnetic ground state among collinear orders", "method": {"name": "r²SCAN", "program": "dft", "known_error": "On oxides and halides that come out as metals without a U in our tests, it told rightly whether a magnet has a net moment or is an antiferromagnet in 25 of 44, and gave moments to 32 of 38 that have no magnetic order."}, "notes": ["The moments are spins alone, and a site's is that within a sphere whose radius is about 0.4 of its atom's shortest bond.", "The values with spin–orbit coupling rest on a further run, with no atom moved and the spins started along c. All the others leave it out.", "Without a U, r²SCAN can turn an insulating oxide or halide with moments into a metal.", "The magnetic orders were compared without spin–orbit coupling, which is strong on Pt, and can change which is lowest.", "r²SCAN can give a metal moments that are too large, or that the real one lacks, and can choose the wrong order."], "caution": "Some of these results are doubtful; see the notes after them.", "values": {"magnetic_order": "ferromagnetic", "kind_of_order_is_decided_in_this_method": true, "net_moment_μB_per_formula_unit": 1.0, "magnetisation_T": 0.088, "site_moments_μB": {"Pt": 0.31, "O": 0.09}, "spin_polarisation_at_fermi_level_percent": -100, "whole_band_gap_of_the_insulating_spin_eV": 3.12, "with_spin_orbit": {"sizes_of_spin_moments_μB": {"Pt": 0.22}, "net_spin_moment_μB_per_formula_unit": 0.67}, "without_it_on_the_same_k_points": {"sizes_of_spin_moments_μB": {"Pt": 0.31}, "net_spin_moment_μB_per_formula_unit": 1.0}, "list_of_orders": [{"order": "parallel spins", "energy_meV_per_magnetic_atom": 0}, {"order": "spins opposed in none of the Pt–Pt pairs at 5.35 Å and half at 6.19 Å", "energy_meV_per_magnetic_atom": 8.4}, {"order": "spins opposed in none of the Pt–Pt pairs at 5.35 Å and all at 6.19 Å", "energy_meV_per_magnetic_atom": 14.1}, {"order": "spins opposed in 2/3 of the Pt–Pt pairs at 5.35 Å and half at 6.19 Å (0.2 μB on Pt)", "energy_meV_per_magnetic_atom": 31}]}, "structure": {"cell": {"a": 5.35, "c": 10.734}, "sites": [["Pt", "2c", "1/3", "2/3", 0.25], ["Ac", "2b", 0, 0, 0], ["Sn", "2d", "2/3", "1/3", 0.25], ["O", "12i", 0.0127, 0.3752, 0.1468]], "relaxed_in": "r²SCAN", "starting_structure": "a calculated one from the Alexandria database"}, "ground_state": {"method": "r²SCAN", "program": "dft", "energy_above_hull_meV_per_atom": 86}, "notes_on_the_results": {"notes": ["By their coarse meshes of k-points, the list's energies can be several meV off.", "The polarisation is averaged over about 0.1 eV, and is negative since it favours the minority spin.", "This is the lowest state found from nine collinear starts. The list's distances and energies, per Pt, are from rougher runs with fewer k-points, on the structure relaxed from parallel spins. With the full k-points, and relaxed only where that promised a gain, the best other state lies 8.0 meV per Pt higher. The list leaves out further states, from +32 up.", "The Pt ions lie on a symmetry axis and, by a rough count from the net moment, may have their d level partly filled. Uniform strains that split it led to no clearly lower state, but no run started from a Jahn–Teller distortion that alternates from ion to ion. So r²SCAN could have missed a gap that needs such a distortion, or an order of the orbitals or charges.", "It is a half-metal, with its gap in the majority spin."]}}